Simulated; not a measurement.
{"formula": "Sc4CPSe2", "space_group": "P2/m", "property": "relaxed structure and formation energy", "method": {"name": "r²SCAN", "program": "dft", "known_error": "On compounds other than oxides and halides in our tests, it missed measured formation enthalpies by 0.06 eV per atom and volumes by 1.6% on average. Its competing phases and elements may have used any of our builds. Put on one zero, their energies agreed within 0.13 meV per atom in nine of ten, but about one magnetic run in fifty ended in another state."}, "notes": ["A learned potential took the relaxation's first steps, and DFT finished it. No distortion of lower symmetry was looked for, except any that an order of spins or orbitals brings, so the crystal may be unstable against one.", "The hull is built from a list of measured and predicted phases of these elements, in the same method. Most of those were relaxed by a learned potential and then loosely by DFT, which in a few left the potential's cell as it was.", "In our tests the cohesive energies of 22 transition metals missed by 0.4 eV per atom on average, and a compound carries its elements' errors in proportion.", "The states at the Fermi level are averaged over about 0.1 eV.", "A label such as Sc1 counts that element's sites, in the structure's order.", "Our list of phases has no other structure of this formula, so none was compared."], "values": {"formation_energy_eV_per_atom": -1.59, "energy_above_hull_meV_per_atom": 34, "cohesive_energy_eV_per_atom": 5.61, "band_gap_eV": 0.0, "states_at_fermi_level_per_eV_per_atom": 0.27, "unenhanced_sommerfeld_coefficient_mJ_per_K2_per_mol_of_atoms": 0.63, "density_g_per_cm3": 4.39, "volume_Å3_per_atom": 18.0, "magnetic_order": "none", "dimensions_of_bonding": 3, "is_polar": false, "nearest_neighbours_Å": {"Sc–C": 2.36, "Sc–P": 2.57, "Sc–Se": 2.7}, "neighbours": {"Sc1": "1 C at 2.36 Å, 2 P at 2.57 Å, 3 Se (2 at 2.70 and 1 at 2.89 Å) and 7 Sc at 3.33 to 3.65 Å [ScCP₂Se₃ octahedron, angles 82 to 96°]", "Sc2": "2 C at 2.42 Å, 1 P at 2.58 Å, 3 Se (1 at 2.70 and 2 at 2.84 Å) and 7 Sc at 3.18 to 3.65 Å [ScC₂PSe₃ octahedron, angles 80 to 98°]", "C": "6 Sc (2 at 2.36 and 4 at 2.42 Å)", "P": "6 Sc (4 at 2.57 and 2 at 2.58 Å)", "Se1": "6 Sc at 2.70 Å", "Se2": "6 Sc (4 at 2.84 and 2 at 2.89 Å)"}, "lowest_mixture_of_other_formulas": [{"formula": "Sc2CSe", "space_group": "P6_3/mmc", "share_of_atoms": 0.5, "formation_energy_eV_per_atom": -1.387, "structure_is_from": "OQMD"}, {"formula": "Sc2PSe", "space_group": "P6_3/mmc", "share_of_atoms": 0.5, "formation_energy_eV_per_atom": -1.861, "structure_is_by_analogy": true}], "energy_above_that_mixture_meV_per_atom": 34}, "structure": {"cell": {"a": 6.381, "b": 3.645, "c": 6.539, "beta": 108.75}, "sites": [["Sc", "2m", 0.2364, 0, 0.7867], ["Sc", "2n", 0.2166, 0.5, 0.2067], ["C", "1a", 0, 0, 0], ["P", "1e", 0.5, 0.5, 0], ["Se", "1f", 0, 0.5, 0.5], ["Se", "1g", 0.5, 0, 0.5]], "relaxed_in": "r²SCAN", "before_relaxation": {"source": "a calculated one from the Alexandria database", "space_group": "P2/m", "cell": {"a": 6.396, "b": 3.65, "c": 6.555, "beta": 108.71}, "sites": [["Sc", "2m", 0.2364, 0, 0.7866], ["Sc", "2n", 0.2161, 0.5, 0.2062], ["C", "1a", 0, 0, 0], ["P", "1e", 0.5, 0.5, 0], ["Se", "1f", 0, 0.5, 0.5], ["Se", "1g", 0.5, 0, 0.5]]}}, "notes_on_the_results": {"notes": ["Through its 1 C, 2 P and 3 Se, Sc1 shares edges with 12 Sc, and corners with 6 Sc (Sc–C/P/Se–Sc 180°). Through its 2 C, 1 P and 3 Se, Sc2 shares edges with 12 Sc, and corners with 6 Sc (Sc–C/P/Se–Sc 180°).", "The formation energy is relative to hcp Sc (ferromagnetic in r²SCAN, unlike the real metal; the moments lower that metal by about 40 meV per Sc atom), graphite, black P (measured enthalpies usually start from red P or else from white P, which lies higher) and trigonal Se.", "No lower state came from starting with parallel spins."]}, "run_times": {"relaxation_and_ground_state": ["The learned potential PET-MAD, first guess at the structure, which DFT may not use (8 atoms): 13 s on 4 vCPUs (AMD EPYC).", "r²SCAN single point, 4 runs (8 atoms): from 9 s (240 k-points, light settings) to 17 s (240 k-points, spin-polarised, light settings) on 4 vCPUs (AMD EPYC), summing to 56 s.", "r²SCAN single point (8 atoms, 616 k-points): 9 s on 16 vCPUs (AMD EPYC).", "r²SCAN relaxation (8 atoms, 250 k-points, 5 steps): 6 s on 16 vCPUs (AMD EPYC).", "r²SCAN single point with band energies (8 atoms, 324 k-points, bands at 420 k-points): 10 s on 16 vCPUs (AMD EPYC).", "Together these used 11 vCPU-minutes."]}}